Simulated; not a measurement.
{"property": "core-level binding energies and their shifts (XPS)", "surface": "bare β-Ga₂O₃(010)", "species": "B2H6 (diborane), after a reaction on the surface. It is split into B2H5 (bonded to the surface's O) and H (bonded to the surface's Ga). Within the adsorbate 1 B–H bond opened. Within the slab 2 Ga–O bonds opened and 2 Ga–O bonds formed.", "structure_from": "r²SCAN+rVV10 in our DFT code relaxed it, after a search with a learned potential. That search was for the whole adsorbate and met this product on the way, so other products may lie lower, and the barrier to it wasn't calculated. In that functional it lies at -2.62 eV from the clean slab and the free adsorbate.", "series": ["Core levels of the products of the adsorption of B2H6 on bare oxides, changing the oxide", "Core levels of the products of the adsorption of B2H6 on β-Ga₂O₃(010), changing how the surface is ended"], "slab": "The slab was cut from the bulk crystal, with 6 planes, of which the lowest 2 are held. Its back is bare and relaxed. Here its cell has 48 Ga, 72 O, 2 B and 6 H in all, on 1.37 nm², which makes 0.73 of the added species per nm². The clean face is metastable, as a rearranged form of a slab of 120 atoms lies about 1.2 eV lower in r²SCAN+rVV10.", "definition": "A binding energy is the energy that takes one electron out of that atom's core shell, with the other electrons relaxed and the nuclei held, as in the main line of an X-ray photoelectron spectrum (XPS). It counts from the clean face's vacuum level, with the substrate's own lines held where they are on the clean face, as spectra are aligned in practice. A measured spectrum counts from the sample's Fermi level, and so lies several eV lower, so it's the distances between the lines here, the substrate's included, that compare with one. A shift is this line less the other, so that a positive one is a higher binding energy. Its initial-state part is the change in the depth of the shell's Kohn–Sham level without a hole, and its final-state part is the rest, which is negative where the hole is better screened. Satellites, multiplets and vibrations are left out.", "method": "Plane-wave PAW DFT in VASP 6.6.1, in r²SCAN, HSE06 and PBEsol, all on that one structure, with a cutoff of 450 eV, real-space projectors, Gaussian smearing of 0.05 eV, the Γ point, and the Coulomb kernel cut off across the vacuum. The PAW files are Ga_d, O, B and H. Each energy is the difference of two self-consistent total energies, with and without the hole (ΔSCF). The hole is spherical and has no spin, and the rest of the core is frozen. The runs have no spin. The electron leaves the slab. Our own classical correction turns the thin slab, with a hole in every cell, into a thick solid with one hole. It treats the hole as a charge in a layered dielectric (after Komsa and Pasquarello, Phys. Rev. Lett. 110, 095505, 2013), whose permittivity is the slab's own answer to a field in r²SCAN. With a hole the bands' fillings are held, with few or no empty bands, so VASP's warnings of too few bands and of their order are expected. The energy is minimised until a step gains under 3 meV, or for at most 16 steps (twice, if those still gain over 30), in PBEsol from the ground state's orbitals, and then in each other functional from the last one's. That aims at the state which grows out of the ground state, though where the hole pulls an empty level down, electrons can drift into it. Charges are Bader's, from critic2, and count the hole's own. They're only a rough guide to a shift, since a hole makes its atom's basin swell, and the border between two atoms of one element moves easily. So a species' gain of Bader electrons overstates what the hole draws from the slab, most of all where its atom is bonded to the surface. A bond here is a distance within about 0.4 Å of the sum of two covalent radii.", "scale": "The calculation gives only differences, so each functional is made to match one measured line of each element, which no shift depends on: B 1s at 199.98 eV in BCl3 gas (as given by Beach, 1985); O 1s at 539.9 eV in H2O gas (as given by Ozaki et al., 2016); Ga 2p3/2 at 1116.4 eV from the Fermi level in gallium (as given by the X-Ray Data Booklet), with HSE06 made to match r²SCAN on GaMe3 gas instead. ", "known_errors": "Our lab check was on OH, water and small molecules on oxides, half of them on TiO₂. r²SCAN missed 14 measured shifts between two lines of one element in one sample by 0.30 eV on average, or 11% of their mean size (HSE06 by 0.31 eV and PBEsol by 0.29 eV), and by 1.1 at most, and had the right sign in 14 of the 14 of 0.2 eV or more. It missed 4 distances between lines of unlike elements by 0.34 eV on average, or 0.16% (HSE06 by 0.26 eV and PBEsol by 0.53 eV), and by 0.5 at most. That met our own marks. It had no case like this one, with such a species on this sort of substrate, so these values' errors may be larger. The scale of Ga is set in a metallic crystal, and carries over to other materials less well. On such scales r²SCAN's binding energies of gases were off from measurements by -0.1 to +0.1 eV for Sn, -1.2 to -0.3 eV for Ti, -1.1 to -0.3 eV for Cr, +0.3 to +0.4 eV for Fe and +0.2 to +0.9 eV for Co (at most 0.3%), and no other element was tested. A distance between such a line and another element's has that error too, and shifts between like compounds should be surer. On the molecules by which we chose the PAW files, r²SCAN's shifts differed on average from those of all-electron PySCF, whose whole core relaxes, by 0.10 eV for B (3%; 5 molecules; 0.12 eV in the final-state part alone), 0.03 eV for O (2%; 8 molecules; 0.05 eV in the final-state part alone) and 0.04 eV for Ga (2%; 4 molecules; 0.29 eV in the final-state part alone). In tests on a few insulators and semiconductors, a line moved by 0.03 eV on average and 0.16 at most with the holes twice as far apart, at the same coverage (21 holes, in PBEsol); by 0.03 eV on average and 0.10 at most with a thicker slab (9 holes, in PBEsol); by 0.01 eV on average and 0.08 at most with a finer k-mesh (15 holes, in PBEsol); by 0.03 eV on average and 0.13 at most with a cutoff of 600 eV and exact projectors (9 holes, in r²SCAN). Between our thin slabs of one compound, the distance of the substrate's own lines from each other varies by up to about 0.4 eV (0.7 in SrTiO₃). No shift of a surface species from a free molecule was checked against measurements, and such a one also has the error of the face's vacuum level. The lines are for this coverage, and include the field of the species in the other cells. In three PBEsol tests outside metals, a quarter of the coverage moved a line by 0.14 to 0.37 eV, or 14 to 27% of the species' change to the vacuum level. A line also depends on its structure: bonds 0.02 Å shorter moved one molecule's Hf 4f by 0.22 eV.", "not_calculated": "The lines of 1 further sort of atom in or beside the species.", "substrate": {"about": "Its own lines are of a hole on one atom near the clean slab's middle, which is only 4 Å under its outermost atoms, moved by their initial-state shifts to the mean of that element's atoms there.", "binding_energy_eV": {"Ga 2p3/2": {"r²SCAN": 1123.11, "HSE06": 1123.21, "PBEsol": 1122.89}, "O 1s": {"r²SCAN": 536.34, "HSE06": 536.29, "PBEsol": 536.42}}, "standard_deviation_of_those_atoms'_levels_in_r²SCAN_eV": {"Ga": 0.11, "O": 0.21}, "electronic_permittivity_in_the_slab's_middle_in_r²SCAN": 3.9, "change_of_the_vacuum_level_from_the_clean_face's_in_r²SCAN_eV": -0.13}, "lines": [{"line": "B 1s", "atom": "B1", "which_is": "B in B2H5, bonded to 3 H and B, and to O of the surface", "atoms_like_it_with_itself": 1, "bond_lengths_ang": {"H": [1.19, 1.36, 1.38], "B": [1.75], "surface O": [1.39]}, "height_over_the_clean_face's_outermost_heavy_atom_ang": 2.1, "binding_energy_eV": {"r²SCAN": 197.4, "HSE06": 197.31, "PBEsol": 197.46}, "shifts": [{"from": "free B2H6's B bonded to 4 H and B", "eV": {"r²SCAN": 0.6, "HSE06": 0.67, "PBEsol": 0.45}, "initial-state_part_in_r²SCAN_eV": 1.93, "final-state_part_in_r²SCAN_eV": -1.33}], "in_r²SCAN": {"bader_charge_without_and_with_the_hole_e": [2.02, 0.63], "species'_gain_of_bader_electrons_with_the_hole": 0.48, "correction_for_the_hole's_images_already_included_eV": 2.53}}, {"line": "B 1s", "atom": "B2", "which_is": "B in B2H5, bonded to 4 H and B", "atoms_like_it_with_itself": 1, "bond_lengths_ang": {"H": [1.19, 1.2, 1.28, 1.29], "B": [1.75]}, "height_over_the_clean_face's_outermost_heavy_atom_ang": 2.9, "binding_energy_eV": {"r²SCAN": 195.44, "HSE06": 195.33, "PBEsol": 195.59}, "shifts": [{"from": "free B2H6's B bonded to 4 H and B", "eV": {"r²SCAN": -1.36, "HSE06": -1.32, "PBEsol": -1.42}, "initial-state_part_in_r²SCAN_eV": 0.1, "final-state_part_in_r²SCAN_eV": -1.46}], "in_r²SCAN": {"bader_charge_without_and_with_the_hole_e": [1.78, -0.19], "species'_gain_of_bader_electrons_with_the_hole": 0.19, "correction_for_the_hole's_images_already_included_eV": 2.62}}, {"line": "O 1s", "atom": "O3", "which_is": "surface O bonded to 2 Ga, and to B of the species", "atoms_like_it_with_itself": 1, "bond_lengths_ang": {"Ga": [1.94, 2.01], "species B": [1.39]}, "height_over_the_clean_face's_outermost_heavy_atom_ang": 0.9, "binding_energy_eV": {"r²SCAN": 537.89, "HSE06": 537.87, "PBEsol": 537.98}, "shifts": [{"from": "the substrate's own line", "eV": {"r²SCAN": 1.55, "HSE06": 1.58, "PBEsol": 1.55}, "initial-state_part_in_r²SCAN_eV": 1.14, "final-state_part_in_r²SCAN_eV": 0.41}], "in_r²SCAN": {"bader_charge_without_and_with_the_hole_e": [-1.43, -0.86], "correction_for_the_hole's_images_already_included_eV": 2.36}}, {"line": "Ga 2p3/2", "atom": "Ga4", "which_is": "surface Ga bonded to H and 3 O", "atoms_like_it_with_itself": 1, "bond_lengths_ang": {"H": [1.53], "O": [1.79, 1.92, 2.02]}, "height_over_the_clean_face's_outermost_heavy_atom_ang": -0.2, "binding_energy_eV": {"r²SCAN": 1122.71, "HSE06": 1122.72, "PBEsol": 1122.56}, "shifts": [{"from": "the substrate's own line", "eV": {"r²SCAN": -0.4, "HSE06": -0.5, "PBEsol": -0.34}, "initial-state_part_in_r²SCAN_eV": -0.27, "final-state_part_in_r²SCAN_eV": -0.13}], "in_r²SCAN": {"bader_charge_without_and_with_the_hole_e": [1.61, 1.99], "correction_for_the_hole's_images_already_included_eV": 2.18}}, {"line": "Ga 2p3/2", "atom": "Ga5", "which_is": "surface Ga bonded to 5 O", "atoms_like_it_with_itself": 1, "bond_lengths_ang": {"O": [1.86, 1.88, 1.91, 1.97, 2.09]}, "height_over_the_clean_face's_outermost_heavy_atom_ang": -1.7, "binding_energy_eV": {"r²SCAN": 1123.16, "HSE06": 1123.27, "PBEsol": 1122.96}, "shifts": [{"from": "the substrate's own line", "eV": {"r²SCAN": 0.06, "HSE06": 0.06, "PBEsol": 0.07}, "initial-state_part_in_r²SCAN_eV": 0.06, "final-state_part_in_r²SCAN_eV": 0.0}], "in_r²SCAN": {"bader_charge_without_and_with_the_hole_e": [1.93, 2.31], "correction_for_the_hole's_images_already_included_eV": 2.08}}, {"line": "Ga 2p3/2", "atom": "Ga6", "which_is": "surface Ga bonded to 4 O", "atoms_like_it_with_itself": 2, "bond_lengths_ang": {"O": [1.79, 1.85, 1.87, 2.01]}, "height_over_the_clean_face's_outermost_heavy_atom_ang": -0.1, "binding_energy_eV": {"r²SCAN": 1123.23, "HSE06": 1123.34, "PBEsol": 1123.04}, "shifts": [{"from": "the substrate's own line", "eV": {"r²SCAN": 0.12, "HSE06": 0.12, "PBEsol": 0.15}, "initial-state_part_in_r²SCAN_eV": 0.07, "final-state_part_in_r²SCAN_eV": 0.05}], "in_r²SCAN": {"bader_charge_without_and_with_the_hole_e": [1.9, 2.27], "correction_for_the_hole's_images_already_included_eV": 2.21}}], "agreement_of_the_functionals": {"shifts_whose_sign_they_agree_on": 5, "shifts_whose_sign_they_disagree_on": 0, "other_shifts_within_0.1_eV_of_zero_in_one_or_more": 1, "their_mean_span": "0.09 eV, or 13% of the shifts' mean size"}, "clean_face's_top_atoms'_binding_energies_in_r²SCAN_eV": ["O bonded to 2 Ga, 0.0 Å deep: 535.48", "Ga bonded to 3 O, 0.4 Å deep: 1123.61", "O bonded to 3 Ga, 0.0 Å deep: 536.66", "Ga bonded to 4 O, 0.4 Å deep: 1123.31", "Ga bonded to 6 O, 1.5 Å deep: 1123.10", "O bonded to 4 Ga, 1.7 Å deep: 536.50", "Ga bonded to 4 O, 1.5 Å deep: 1122.93", "O bonded to 3 Ga, 1.7 Å deep: 536.18"], "structure": {"about": "In Å, with z along the outward normal. The atoms with lines are numbered, and the rest of the species and the slab's nearest atoms follow.", "cell_ang": [[11.595, 0.0, 0.0], [-2.913, 11.854, 0.0], [0.0, 0.0, 22.0]], "atoms": ["B1 0.00 0.00 0.00", "B2 -1.54 -0.26 0.79", "O3 0.19 -0.59 -1.24", "Ga4 0.05 3.54 -2.28", "Ga5 -1.69 1.16 -3.78", "Ga6 -1.17 -1.73 -2.19", "H -1.82 0.21 1.85", "H -1.16 0.72 0.06", "H -2.30 -0.95 0.18", "H 0.88 0.63 0.49", "H -0.43 -0.88 0.96", "H 0.05 2.50 -1.17", "O -2.79 -2.45 -1.99", "O -0.04 5.31 -2.12", "O 0.11 -3.06 -2.29", "O -2.59 1.17 -2.15", "O -1.33 -0.72 -3.75", "O -2.85 1.18 -5.26", "O 1.28 3.24 -3.72", "Ga 1.93 -0.54 -2.10", "O -1.34 3.10 -3.68", "O -0.18 1.33 -5.21", "O 1.28 -0.84 -3.80", "Ga -1.58 1.15 -6.70", "Ga -4.26 0.69 -2.43", "Ga 0.11 3.30 -5.27", "Ga 0.03 6.23 -3.62", "Ga -1.43 -1.77 -5.27", "Ga 2.86 4.18 -3.54", "Ga -3.93 -2.58 -3.40", "O 2.67 -2.32 -2.14", "Ga 1.47 -2.73 -3.75", "O 2.97 0.88 -2.07", "Ga -2.90 4.18 -3.57", "Ga -4.44 0.22 -5.29"]}, "run_times": ["the ground state of a slab in VASP, in PBEsol and then r²SCAN and then HSE06, with its answer to a field (128 atoms): 2,286 s on 16 vCPUs (AMD EPYC).", "a core hole of a slab in VASP, in PBEsol and then r²SCAN and then HSE06, 6 runs (128 atoms): 1,718 to 3,013 s each on 16 vCPUs (AMD EPYC)."]}